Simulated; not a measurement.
{"formula": "HfFeSn", "space_group": "Cmcm", "property": "plasma frequency and Fermi velocity", "method": {"name": "r²SCAN", "program": "The DFT code and BoltzTraP2 26.3.1", "known_error": "In our tests on 28 metals, its plasma frequencies missed the measured ones by 13% in the median and were mostly too high, most of all in the magnets Fe and FeSn, at 1.7 and 2.6 times the measured."}, "notes": ["BoltzTraP2 interpolated the bands from 1089 irreducible k-points. The sums over the Fermi surface are at 300 K, without spin–orbit coupling. The plasma frequency is Drude's, unscreened. All electrons are taken to have one mean free path λ, which isn't calculated. Correlations that make electrons heavier are left out.", "These are the figures of the magnetic order that is given, and can change much with that order.", "The remaining notes are on the crystal's structure and ground state.", "r²SCAN puts the magnetic metals Cr, Fe and Co too low in energy beside many of their compounds, so one that has been made can seem unstable, most of all where that element is among its competing phases.", "r²SCAN can give a metal moments that are too large, or that the real one lacks, and can choose the wrong order."], "caution": "The crystal's structure or ground state is in some doubt; see the notes after the results.", "values": {"plasma_frequency_eV": 2.91, "rms_fermi_velocity_1e5_m_per_s": 3.22, "resistivity_times_mean_free_path_1e-16_ohm_m2": 20.5, "lowest_plasma_frequency_eV": 2.03, "highest_plasma_frequency_eV": 3.52, "resistivity_times_mean_free_path_along_best_axis_1e-16_ohm_m2": 15.2, "resistivity_times_mean_free_path_along_worst_axis_1e-16_ohm_m2": 36.7}, "structure": {"cell": {"a": 4.342, "b": 11.328, "c": 4.376}, "sites": [["Hf", "4c", 0, 0.1034, 0.25], ["Fe", "4c", 0, 0.7562, 0.25], ["Sn", "4c", 0, 0.3885, 0.25]], "relaxed_in": "r²SCAN", "starting_structure": "a calculated one from the Alexandria database"}, "ground_state": {"method": "r²SCAN", "program": "dft", "energy_above_hull_meV_per_atom": 127, "magnetic_order": "antiferromagnetic"}, "notes_on_the_results": {"notes": ["The plasma frequency is 3.52 eV along c, 2.99 along a and 2.03 along b, with a root mean square of 2.91. On their own k-mesh, these sums have 0.56 states per eV and atom at the Fermi level.", "The resistivity times λ is 15.2 × 10⁻¹⁶ Ω m² along c, 18.8 along a and 36.7 along b, with a harmonic mean of 20.5.", "The remaining notes are on the crystal's structure and ground state.", "Another structure of this formula, one built by analogy with a form of HfFeSi, in space group Pnma, lies 70 meV per atom below the crystal."]}, "run_times": {"this_property": ["r²SCAN single point with band energies, 8 runs (12 atoms, 576 k-points, spin-polarised): from 36 s (bands at 72 k-points) to 2.6 min (bands at 320 k-points) on 16 vCPUs (Intel Xeon), summing to 14 min.", "BoltzTraP2, band interpolation and Boltzmann transport, 4 runs (12 atoms, 14 bands): from 5 s (72 irreducible k-points) to 13 s (1,089 irreducible k-points) on 4 vCPUs (Intel Xeon), summing to 34 s.", "Together these used 3.8 vCPU-hours."]}}